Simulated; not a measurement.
{"formula": "Mg2PN3", "space_group": "Cmc2_1", "property": "core-level binding energy in X-ray photoemission", "of": {"line": "N 1s"}, "method": {"name": "HSE06 without the valence electrons' spin–orbit coupling, with a core electron taken out of one atom in a supercell of 72 atoms, and the valence electrons relaxed (ΔSCF)", "program": "dft", "known_error": "In our tests without moments, this calculation in HSE06 missed 25 measured lines of B to Ti by 0.45 eV on average, mostly on the low side."}, "notes": ["The hole leaves the supercell charged. The DFT code adds 0.56 eV for its periodic images, with the electrons' permittivity of 3.9 to 4.0 that it gives in r²SCAN.", "Counted from the valence band's top, an energy tells as much of that top as of the atom's charge, and a spectrum that is counted from the Fermi level would lie higher.", "The sites of N are numbered as the structure lists them, and a value without a site is the mean over its atoms.", "The energies are the calculation's own, with no measured line to set their scale. In the supercell, the DFT code's search for a lower state of the electrons was off. Satellites, vibrations and surfaces are left out.", "The remaining notes are on the crystal's structure and ground state.", "The gap in r²SCAN is typically 20 to 30% too narrow, by our tests."], "values": {"binding_energy_from_the_valence_band_top_eV": 394.91, "binding_energy_from_the_valence_band_top_by_site_eV": {"N1": 395.59, "N2": 394.57}, "counted_from": "the valence band's top"}, "structure": {"cell": {"a": 9.723, "b": 5.653, "c": 4.708}, "sites": [["Mg", "8b", 0.1633, 0.1662, 0], ["P", "4a", 0, 0.338, 0.478], ["N", "4a", 0, 0.3901, 0.1236], ["N", "8b", 0.1405, 0.1968, 0.5498]], "relaxed_in": "r²SCAN", "starting_structure": "a calculated one from the Materials Project"}, "ground_state": {"method": "r²SCAN", "program": "dft", "energy_above_hull_meV_per_atom": 0, "magnetic_order": "none"}, "notes_on_the_results": {"notes": ["The same calculation in plain r²SCAN gives a mean of 395.97 eV. Part of that difference is the core's own, and alike in all of the element's crystals."]}, "run_times": {"this_property": ["HSE06 single point (12 atoms, 36 k-points): 9 s on 16 vCPUs (AMD EPYC).", "r²SCAN DFPT permittivity and Born charges with their ground state (12 atoms, 72 k-points, further k-points of its own for the field's response): 5 s on 16 vCPUs (AMD EPYC).", "pydefect, image-charge correction: 2 s on 4 vCPUs (Intel Xeon).", "HSE06 ΔSCF core-level binding energy from a ground state and a spin-polarised core-hole run, 2 runs (72 atoms, 6 k-points): 12 to 25 min each on 16 vCPUs (AMD EPYC).", "r²SCAN single point (12 atoms, 36 k-points): 7 s on 4 vCPUs (AMD EPYC).", "r²SCAN ΔSCF core-level binding energy from a ground state and a spin-polarised core-hole run, 2 runs (72 atoms, 6 k-points): 36 s each on 16 vCPUs (AMD EPYC).", "Together these used 10 vCPU-hours."]}}